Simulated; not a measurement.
{"formula": "Sr3Ta2VO9", "space_group": "P-3m1", "property": "electronic permittivity and Born charges", "method": {"name": "HSE06 perturbation theory, with the ions held, on the structure from r²SCAN+U (U = 1 eV on V), in its magnetic order and averaged over that order's domains", "program": "dft", "known_error": "In our tests of HSE06 on 15 magnetic insulators, beside four in which it gave no value or didn't finish, the electronic permittivity was typically 6% from the measured one, and no crystal's mean error was much over 10%, except in two compounds of Eu, whose values were 20 and 51% too high."}, "notes": ["The indices and the reflectance, at normal incidence, hold well below the gap and above the vibrations, and the polarisability is by Clausius and Mossotti's relation. A single permittivity is a mean over directions, and the single index and the reflectance follow from the mean electronic permittivity. The principal indices are listed lowest first, and the birefringence is their spread.", "Tensors have x along a and y in the plane of a and b, and a Born tensor is that of the atom at its site's listed position, with a row for each direction of the field. An element's sites are numbered in the structure's order.", "The structure's stability wasn't tested in HSE06.", "The values leave out spin–orbit coupling.", "The remaining notes are on the crystal's structure and ground state.", "In our tests on oxides, the gap in r²SCAN with a U missed measured ones by 0.5 eV on average, and was about as often too wide as too narrow.", "r²SCAN+U can choose the wrong magnetic order, or give one to a crystal that really has none."], "caution": "Some of these results are doubtful; see the notes after them.", "values": {"electronic_permittivity": 5.44, "refractive_index": 2.33, "principal_refractive_indices": [2.327, 2.327, 2.342], "birefringence": 0.015, "reflectance_below_the_gap": 0.16, "electronic_polarisability_Å3_per_formula_unit": 27.6, "electronic_permittivity_tensor": [[5.42, 0, 0], [0, 5.42, 0], [0, 0, 5.49]], "born_charges_e": [{"site": "Sr1", "mean": 2.65, "tensor": [[2.68, 0, 0], [0, 2.68, 0], [0, 0, 2.57]]}, {"site": "Sr2", "mean": 2.6, "tensor": [[2.6, 0, 0], [0, 2.6, 0], [0, 0, 2.61]]}, {"site": "Ta", "mean": 6.99, "tensor": [[7.06, 0, 0], [0, 7.06, 0], [0, 0, 6.85]]}, {"site": "V", "mean": 1.08, "tensor": [[1.19, 0, 0], [0, 1.19, 0], [0, 0, 0.87]]}, {"site": "O1", "mean": -2.98, "tensor": [[-1.8, 0, 0], [0, -3.9, -1.53], [0, -1.96, -3.26]]}, {"site": "O2", "mean": -2.33, "tensor": [[-2.86, 0.72, -0.89], [0.72, -2.02, 0.52], [-0.67, 0.39, -2.1]]}]}, "structure": {"cell": {"a": 5.664, "c": 6.97}, "sites": [["Sr", "1a", 0, 0, 0], ["Sr", "2d", "1/3", "2/3", 0.3393], ["Ta", "2d", "1/3", "2/3", 0.8236], ["V", "1b", 0, 0, 0.5], ["O", "3e", 0.5, 0, 0], ["O", "6i", 0.1694, 0.8306, 0.6724]], "relaxed_in": "r²SCAN+U (U = 1 eV on V)", "starting_structure": "a calculated one from the Alexandria database"}, "ground_state": {"method": "r²SCAN+U", "program": "dft", "energy_above_hull_meV_per_atom": 0, "magnetic_order": "antiferromagnetic"}, "notes_on_the_results": {"notes": ["Where the gap without exact exchange is narrow or closed, as it is here, HSE06's electronic permittivity can be far off.", "The remaining notes are on the crystal's structure and ground state.", "The lowest calculated mixture of competing phases rests on the fitted energy of V, with which that metal's compounds are usually off by 0.1 eV for each of its atoms, and seldom by over 0.3. Alloys and other metal-rich compounds of V are left out in r²SCAN+U, and one of them might lower the mixture.", "A non-collinear magnetic order, of which none was calculated, is likely to be lower."]}, "run_times": {"this_property": ["HSE06 single point (30 atoms, 24 k-points, spin-polarised): 50 s on 16 vCPUs (AMD EPYC).", "HSE06 DFPT permittivity and Born charges with their ground state (30 atoms, 24 k-points, further k-points of its own for the field's response, spin-polarised): 11 min on 32 vCPUs (Intel Xeon).", "Together these used 5.9 vCPU-hours."]}}